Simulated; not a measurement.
{"formula": "Ti3Rh2IrGa3", "space_group": "P-62m", "property": "Mössbauer parameters", "of": {"nucleus": "193Ir"}, "method": {"name": "r²SCAN", "program": "dft", "known_error": "These runs use's own PAW data, which differ from the ground state's."}, "notes": ["Spin–orbit coupling is left out, which can move the gradients at and beside Ir. In our tests it moved some heavy elements' by next to nothing, and Bi's in Bi₂Se₃ by over half."], "structure": {"cell": {"a": 7.209, "c": 2.978}, "sites": [["Ti", "3f", 0.3777, 0, 0], ["Rh", "2d", "1/3", "2/3", 0.5], ["Ir", "1a", 0, 0, 0], ["Ga", "3g", 0.7084, 0, 0.5]], "relaxed_in": "r²SCAN", "starting_structure": "a calculated one from the Open Quantum Materials Database"}, "values": {"sites": {"Ir": {"isomer_shift_mm_per_s": 0.05, "quadrupole_splitting_mm_per_s": 5.19, "Vzz_1e21_V_per_m2": 33.7, "asymmetry": 0, "Vzz_axis": "along c"}}}, "ground_state": {"method": "r²SCAN", "program": "dft", "energy_above_hull_meV_per_atom": 44, "magnetic_order": "none"}, "notes_on_the_results": {"notes": ["The parameters are for atoms at rest. Velocities are for the γ ray of 73 keV. The splitting has the sign of eQVzz, for the ground level's tabulated quadrupole moment Q of +751 mb (Stone, IAEA, INDC(NDS)-0833, 2021).", "By Löwdin's projections in the DFT code, Ir's d orbitals hold 8.01 electrons, and dxy + dx²−y² − (dxz + dyz)/2 − dz² is +0.14, with z along the axis of Vzz. These counts move charge from anions to cations, so they compare only between sites with like neighbours, and to about 0.03 electron. A positive imbalance makes Vzz more positive, but uneven p orbitals, which aren't counted, often outweigh it.", "The isomer shift is against Ir metal, from the density at the nucleus by a straight line that is fitted to the measured shifts of 7 sites. So few sites make the known error itself unsure, and five of them are complex ions, which we calculated in salts of our own choice."]}, "run_times": {"this_property": ["r²SCAN single point with electric field gradients (9 atoms, 3,888 k-points): 2.5 min on 4 vCPUs (Intel Xeon).", "r²SCAN single point with electric field gradients on a coarser k-mesh as a check (9 atoms, 1,701 k-points): 65 s on 4 vCPUs (Intel Xeon).", "r²SCAN single point (9 atoms, 833 k-points): 40 s on 4 vCPUs (Intel Xeon).", "Together these used 17 vCPU-minutes."]}}